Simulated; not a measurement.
{"material": "Nb₃Os on InGaP₂(110)", "family": "metallic compounds on III–V and II–VI semiconductors", "design": {"semiconductor": "InGaP2", "face": "(110)", "contact": "Nb3Os"}, "name": "Nb₃Os on InGaP₂(110)", "semiconductor": "InGaP2", "semiconductor_face": "(110)", "contact": "Nb3Os", "contact_structure": "relaxed from COD 1523064", "contact_space_group": "Pm-3n", "spin": "none, so any magnetic order is left out", "terminating_element": null, "segregated_element": null, "method": "Periodic cells of alternating semiconductor and contact, each with two interfaces and its own orientation of the contact, which takes the strain. The learned potential PET-MAD chose each cell's endings and arrangement. Our DFT code then relaxed all but the semiconductor's middle in r²SCAN (PAW, 480 eV). A barrier joins r²SCAN's Fermi level to the bulk's HSE06 band edges through the electrostatic potential in that middle, with spin–orbit coupling in the valence edge. It and the interface energy are means of the cell's two interfaces. The interface energy is against the bulk semiconductor and the strained contact, whose strain energy is the learned potential's, at the chemical potentials given, which are in the middle of any range that is left free, and against the pure element for any added atoms. That with no reservoir has each cell at the potentials that favour it least, of those that the two crystals allow with the difference between the two mixed elements held as given. A relaxation has settled once its forces are under 0.12 eV/Å and the next step promises under 0.03 eV, or once they are under 0.35 eV/Å and two steps have gained under 0.03 eV.", "check_against_measurements": {"summary": "This method failed its comparison with measurements on such contacts. Against 47 published barriers of cleanly laid contacts on III–V crystals, nearly all pure metals and two on an antimony-covered face, it was 0.30 eV off (root mean square), and 0.19 eV too low on average. The difference between two contacts on one crystal was 0.22 eV off, which is worse than the 0.17 eV of predicting none, though the difference between two semiconductors under one metal did beat that. These compounds, the ordered alloys and interface energies are unchecked. So these values are this method's, and aren't known to be a real contact's.", "properties": {}}, "notes": ["with one cell, the barrier is that of the arrangement found, and another search could give a different one", "every interface is clean and at 0 K; the search lets the outer 3 to 4 Å of each crystal mix, which for a reactive metal can take up most or all of the contact, as that may be only 11 Å thick", "the search is short and can miss the lowest arrangement, and the barriers have no image lowering or band bending", "the k-mesh is shifted to leave out the zone's centre, so states at a band's very edge aren't sampled; a negative barrier means that the Fermi level lies in the band, and its size is rough", "VASP supplied the band edges' small steps from the k-mesh to the true extrema, and the spin–orbit shift", "the two mixed elements' chemical potentials differ as the energies of formation of InP and GaP do, or as nearly as the contact allows", "InGaP₂ is an ordered crystal, which stands for the alloy with equal parts"], "electron_barrier_eV": 0.96, "hole_barrier_eV": 0.78, "hse06_band_gap_eV": 1.73, "interface_energy_J_per_m2": 0.57, "interface_energy_with_no_reservoir_J_per_m2": 0.91, "values_are": "means over the cells", "cells_without_a_result": 0, "barrier_standard_error_eV": 0.14, "barrier_standard_error_is": "from the 0.14 eV by which such a contact's cells usually scatter", "chemical_potentials_against_the_elements_eV": {"In": -0.35, "Ga": -0.64, "P": -0.35, "Nb": -0.2, "Os": -0.61}, "cells": [{"contact_face": "(110)", "contact_strains_percent": [-3.9, -4.8], "area_angstrom2": 68.6, "formula": "Ga23In21Nb47Os12P46", "electron_barrier_eV": 0.96, "hole_barrier_eV": 0.78, "interface_energy_J_per_m2": 0.57, "rough_electron_barriers_at_the_semiconductors_upper_and_lower_faces_from_the_field_in_its_middle_eV": [1.05, 0.86], "k_mesh": [4, 4, 1], "largest_force_eV_per_angstrom": 0.079, "relaxation_settled": true, "thickest_mixed_layer_angstrom": 0.8, "contact_atoms": 59, "contact_atoms_over_3.6_angstrom_from_the_semiconductors": 35, "structure_from_the_learned_potential": {"lattice_angstrom": [[4.002, 5.714, 0.0], [-8.004, 5.714, 0.0], [-2.943, 1.456, 43.427]], "species": ["Os", "Os", "Os", "Os", "Nb", "Nb", "Nb", "Nb", "Nb", "Nb", "Nb", "Nb", "Nb", "Nb", "Nb", "Nb", "P", "P", "P", "Ga", "Ga", "In", "In", "P", "P", "In", "P", "P", "P", "Ga", "P", "Ga", "Ga", "In", "In", "In", "P", "P", "P", "Ga", "P", "Ga", "P", "Ga", "P", "P", "In", "P", "In", "P", "In", "Ga", "P", "Ga", "P", "Ga", "P", "P", "In", "P", "In", "P", "In", "Ga", "P", "Ga", "P", "Ga", "P", "P", "In", "P", "In", "P", "In", "Ga", "P", "Ga", "P", "Ga", "P", "P", "P", "P", "In", "In", "In", "Ga", "Ga", "P", "Ga", "P", "P", "P", "P", "In", "P", "In", "In", "Ga", "Ga", "P", "Ga", "P", "Nb", "P", "Nb", "Nb", "P", "Nb", "Nb", "Nb", "Nb", "Nb", "Nb", "Nb", "Nb", "Os", "Os", "Os", "Os", "Nb", "Nb", "Nb", "Nb", "Nb", "Nb", "Nb", "Nb", "Nb", "Nb", "Nb", "Nb", "Os", "Os", "Os", "Os", "Nb", "Nb", "Nb", "Nb", "Nb", "Nb", "Nb", "Nb", "Nb", "Nb", "Nb", "Nb"], "cartesian_positions_angstrom": [[0.024, 7.123, -17.882], [0.03, 2.832, -17.888], [-3.974, 9.963, -17.854], [-3.972, 5.696, -17.844], [2.575, 6.46, -16.972], [-2.52, 3.498, -16.94], [-1.435, 9.332, -16.917], [-6.516, 6.34, -16.891], [0.042, 4.967, -16.116], [2.035, 3.54, -16.037], [-1.981, 6.407, -16.016], [-3.988, 7.82, -15.991], [-0.441, 2.11, -14.921], [0.494, 7.728, -14.886], [-4.525, 5.063, -14.733], [-3.547, 10.641, -14.719], [2.076, 5.71, -14.606], [-1.96, 8.584, -14.53], [-6.029, 7.083, -14.403], [-2.021, 4.234, -14.411], [-0.261, 5.788, -13.335], [-5.958, 8.588, -12.126], [-2.207, 2.686, -12.132], [-3.962, 10.157, -12.12], [-3.948, 4.606, -12.104], [-1.9, 8.75, -11.8], [-0.092, 4.222, -11.651], [-6.009, 7.025, -10.098], [1.985, 6.988, -10.031], [-4.011, 11.407, -10.076], [-1.941, 7.005, -9.985], [-3.987, 5.766, -10.028], [0.033, 5.671, -9.807], [-5.98, 8.539, -8.044], [-2.016, 2.842, -8.025], [-1.994, 8.597, -7.99], [-4.004, 10.135, -8.035], [-3.99, 4.433, -8.029], [0.009, 4.347, -7.896], [-4.002, 5.714, -6.003], [-2.001, 7.021, -6.003], [4.002, 5.714, -6.003], [-6.003, 7.021, -6.003], [0.0, 5.714, -6.003], [2.001, 7.021, -6.003], [-4.002, 4.406, -4.002], [-2.001, 8.57, -4.002], [-4.002, 10.119, -4.002], [2.001, 2.857, -4.002], [0.0, 4.406, -4.002], [-2.001, 2.857, -4.002], [-4.002, 5.714, -2.001], [-2.001, 7.021, -2.001], [4.002, 5.714, -2.001], [-6.003, 7.021, -2.001], [0.0, 5.714, -2.001], [2.001, 7.021, -2.001], [-4.002, 4.406, 0.0], [-2.001, 8.57, 0.0], [-4.002, 10.119, 0.0], [2.001, 2.857, 0.0], [0.0, 4.406, 0.0], [-2.001, 2.857, 0.0], [-4.002, 5.714, 2.001], [-2.001, 7.021, 2.001], [4.002, 5.714, 2.001], [-6.003, 7.021, 2.001], [0.0, 5.714, 2.001], [2.001, 7.021, 2.001], [-4.002, 4.406, 4.002], [-2.001, 8.57, 4.002], [-4.002, 10.119, 4.002], [2.001, 2.857, 4.002], [0.0, 4.406, 4.002], [-2.001, 2.857, 4.002], [-4.002, 5.714, 6.003], [-2.001, 7.021, 6.003], [4.002, 5.714, 6.003], [-6.003, 7.021, 6.003], [0.0, 5.714, 6.003], [2.001, 7.021, 6.003], [-3.983, 10.089, 7.951], [-4.014, 4.402, 7.965], [-0.01, 4.416, 8.043], [-2.006, 2.865, 7.993], [-6.012, 8.572, 8.03], [-1.992, 8.539, 8.041], [-3.967, 11.444, 9.872], [-4.009, 5.69, 9.95], [2.008, 6.944, 9.929], [-0.034, 5.69, 10.091], [-5.978, 7.053, 10.072], [-2.022, 7.023, 10.086], [-4.009, 4.195, 11.794], [-4.033, 10.116, 11.882], [-1.915, 2.793, 11.882], [-0.093, 4.518, 12.185], [-6.211, 8.5, 12.227], [-2.107, 8.405, 12.268], [-7.636, 6.137, 13.447], [-3.123, 5.544, 13.467], [2.014, 6.895, 13.905], [-5.027, 9.882, 14.477], [-0.915, 7.318, 14.684], [0.405, 5.165, 14.76], [-5.071, 5.867, 14.804], [-3.364, 7.819, 15.023], [-6.55, 7.788, 15.161], [-2.186, 4.4, 15.5], [-0.847, 9.376, 16.179], [1.101, 7.788, 16.164], [3.079, 6.367, 16.196], [-2.945, 10.663, 16.224], [-1.484, 6.37, 16.981], [-0.352, 3.574, 17.03], [-5.466, 9.253, 17.104], [-4.408, 6.536, 17.139], [-2.898, 8.582, 18.015], [1.064, 5.695, 18.002], [-2.918, 4.299, 18.0], [-6.935, 7.13, 18.053], [-5.432, 4.986, 18.963], [-1.42, 2.113, 18.934], [-0.398, 7.875, 18.916], [-4.416, 10.709, 18.967], [-0.915, 5.001, 19.835], [-4.92, 7.859, 19.909], [-2.9, 6.448, 19.876], [1.076, 3.565, 19.9], [-2.405, 9.298, 20.869], [1.59, 6.444, 20.866], [-3.419, 3.556, 20.855], [-7.428, 6.415, 20.885], [-0.913, 7.142, 21.772], [-4.921, 10.0, 21.798], [-4.916, 5.717, 21.786], [-0.917, 2.856, 21.787], [-3.421, 7.845, 22.703], [0.575, 4.982, 22.704], [-2.406, 5.013, 22.686], [-6.416, 7.871, 22.719], [1.093, 7.859, 23.675], [-2.921, 10.711, 23.686], [-0.91, 9.29, 23.674], [3.085, 6.426, 23.704], [-4.414, 6.448, 24.625], [-0.41, 3.581, 24.647], [-1.417, 6.412, 24.611], [-5.428, 9.268, 24.652]]}, "structure_relaxed_in_r2scan": {"lattice_angstrom": [[4.002, 5.714, 0.0], [-8.004, 5.714, 0.0], [-2.932, 1.42, 43.477]], "species": ["Os", "Os", "Os", "Os", "Nb", "Nb", "Nb", "Nb", "Nb", "Nb", "Nb", "Nb", "Nb", "Nb", "Nb", "Nb", "P", "P", "P", "Ga", "Ga", "In", "In", "P", "P", "In", "P", "P", "P", "Ga", "P", "Ga", "Ga", "In", "In", "In", "P", "P", "P", "Ga", "P", "Ga", "P", "Ga", "P", "P", "In", "P", "In", "P", "In", "Ga", "P", "Ga", "P", "Ga", "P", "P", "In", "P", "In", "P", "In", "Ga", "P", "Ga", "P", "Ga", "P", "P", "In", "P", "In", "P", "In", "Ga", "P", "Ga", "P", "Ga", "P", "P", "P", "P", "In", "In", "In", "Ga", "Ga", "P", "Ga", "P", "P", "P", "P", "In", "P", "In", "In", "Ga", "Ga", "P", "Ga", "P", "Nb", "P", "Nb", "Nb", "P", "Nb", "Nb", "Nb", "Nb", "Nb", "Nb", "Nb", "Nb", "Os", "Os", "Os", "Os", "Nb", "Nb", "Nb", "Nb", "Nb", "Nb", "Nb", "Nb", "Nb", "Nb", "Nb", "Nb", "Os", "Os", "Os", "Os", "Nb", "Nb", "Nb", "Nb", "Nb", "Nb", "Nb", "Nb", "Nb", "Nb", "Nb", "Nb"], "cartesian_positions_angstrom": [[0.016, 7.144, -17.889], [0.026, 2.852, -17.879], [-3.989, 9.972, -17.834], [-3.994, 5.72, -17.826], [2.563, 6.48, -16.991], [-2.539, 3.527, -16.954], [-1.453, 9.346, -16.935], [-6.517, 6.386, -16.89], [0.025, 5.002, -16.118], [2.013, 3.555, -16.013], [-1.986, 6.453, -16.049], [-4.004, 7.841, -15.962], [-0.482, 2.163, -14.923], [0.481, 7.75, -14.853], [-4.552, 5.102, -14.775], [-3.556, 10.649, -14.72], [2.082, 5.757, -14.606], [-1.961, 8.623, -14.539], [-6.082, 7.092, -14.376], [-2.058, 4.285, -14.43], [-0.194, 5.792, -13.297], [-5.947, 8.569, -12.082], [-2.174, 2.672, -12.102], [-3.959, 10.146, -12.103], [-3.93, 4.591, -12.114], [-1.884, 8.743, -11.822], [-0.074, 4.205, -11.652], [-6.003, 6.995, -10.076], [1.986, 6.966, -10.01], [-4.009, 11.391, -10.062], [-1.941, 6.992, -10.001], [-3.975, 5.733, -10.046], [0.027, 5.651, -9.814], [-5.978, 8.533, -8.04], [-2.018, 2.839, -8.024], [-1.989, 8.582, -8.008], [-4.0, 10.123, -8.028], [-3.989, 4.428, -8.03], [0.008, 4.342, -7.893], [-4.002, 5.714, -6.003], [-2.001, 7.021, -6.003], [4.002, 5.714, -6.003], [-6.003, 7.021, -6.003], [0.0, 5.714, -6.003], [2.001, 7.021, -6.003], [-4.002, 4.406, -4.002], [-2.001, 8.57, -4.002], [-4.002, 10.119, -4.002], [2.001, 2.857, -4.002], [0.0, 4.406, -4.002], [-2.001, 2.857, -4.002], [-4.002, 5.714, -2.001], [-2.001, 7.021, -2.001], [4.002, 5.714, -2.001], [-6.003, 7.021, -2.001], [0.0, 5.714, -2.001], [2.001, 7.021, -2.001], [-4.002, 4.406, 0.0], [-2.001, 8.57, 0.0], [-4.002, 10.119, 0.0], [2.001, 2.857, 0.0], [0.0, 4.406, 0.0], [-2.001, 2.857, 0.0], [-4.002, 5.714, 2.001], [-2.001, 7.021, 2.001], [4.002, 5.714, 2.001], [-6.003, 7.021, 2.001], [0.0, 5.714, 2.001], [2.001, 7.021, 2.001], [-4.002, 4.406, 4.002], [-2.001, 8.57, 4.002], [-4.002, 10.119, 4.002], [2.001, 2.857, 4.002], [0.0, 4.406, 4.002], [-2.001, 2.857, 4.002], [-4.002, 5.714, 6.003], [-2.001, 7.021, 6.003], [4.002, 5.714, 6.003], [-6.003, 7.021, 6.003], [0.0, 5.714, 6.003], [2.001, 7.021, 6.003], [-3.98, 10.085, 7.938], [-4.011, 4.398, 7.968], [-0.005, 4.42, 8.043], [-2.001, 2.866, 7.99], [-6.009, 8.573, 8.027], [-1.99, 8.526, 8.052], [-3.963, 11.431, 9.862], [-3.988, 5.686, 9.952], [2.018, 6.955, 9.927], [-0.014, 5.689, 10.098], [-5.971, 7.038, 10.047], [-2.01, 7.023, 10.112], [-4.005, 4.203, 11.813], [-4.043, 10.151, 11.846], [-1.907, 2.796, 11.878], [-0.066, 4.506, 12.188], [-6.169, 8.49, 12.183], [-2.143, 8.456, 12.274], [-7.692, 6.187, 13.408], [-3.103, 5.554, 13.486], [2.011, 6.9, 13.896], [-5.03, 9.872, 14.486], [-0.945, 7.309, 14.653], [0.397, 5.161, 14.762], [-5.05, 5.903, 14.814], [-3.396, 7.857, 15.082], [-6.557, 7.803, 15.15], [-2.206, 4.412, 15.527], [-0.867, 9.355, 16.137], [1.08, 7.792, 16.146], [3.062, 6.399, 16.197], [-2.963, 10.675, 16.183], [-1.486, 6.386, 17.001], [-0.352, 3.569, 17.0], [-5.472, 9.268, 17.115], [-4.404, 6.517, 17.165], [-2.895, 8.595, 18.02], [1.048, 5.692, 17.991], [-2.913, 4.291, 18.009], [-6.925, 7.126, 18.055], [-5.428, 4.985, 18.982], [-1.413, 2.116, 18.939], [-0.405, 7.86, 18.92], [-4.424, 10.701, 18.97], [-0.924, 4.985, 19.844], [-4.922, 7.857, 19.947], [-2.9, 6.439, 19.912], [1.075, 3.567, 19.93], [-2.405, 9.291, 20.881], [1.585, 6.438, 20.869], [-3.421, 3.553, 20.855], [-7.436, 6.403, 20.894], [-0.912, 7.136, 21.786], [-4.922, 9.989, 21.821], [-4.908, 5.71, 21.811], [-0.914, 2.851, 21.805], [-3.416, 7.84, 22.753], [0.579, 4.97, 22.745], [-2.397, 5.006, 22.726], [-6.416, 7.853, 22.758], [1.095, 7.849, 23.688], [-2.92, 10.715, 23.712], [-0.903, 9.278, 23.687], [3.071, 6.418, 23.731], [-4.421, 6.413, 24.647], [-0.421, 3.55, 24.677], [-1.411, 6.405, 24.64], [-5.421, 9.268, 24.673]]}}], "notes_on_the_results": {"notes": ["the search could add or remove atoms at the chemical potentials given, as if from a reservoir, and the interface energy includes what that gained; had the two crystals been their only source, with pure elements left over or the alloy's proportions shifted, the same cells would give 0.91 J/m², or less if those elements reacted in turn"]}, "run_times": ["structure search with the learned potential PET-MAD (149 atoms): 686 s on 16 vCPUs (AMD EPYC).", "r²SCAN relaxation in our DFT code (149 atoms): 606 s on 16 vCPUs (Intel Xeon).", "r²SCAN single point in our DFT code (149 atoms): 880 s on 16 vCPUs (AMD EPYC)."]}